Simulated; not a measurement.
{"formula": "Sr3Ca5Mn8O24", "space_group": "P4/mmm", "property": "magnetic ordering temperature, exchange couplings and magnons", "method": {"name": "r²SCAN linear response, with a classical Monte Carlo", "program": "The DFT code and UppASD 6.0.2"}, "notes": ["The spins are turned slightly, with all the electrons free to relax, and the energy is mapped on E = −Σ J e·e over pairs of unit vectors, so a positive J favours parallel spins.", "The magnons are from linear spin-wave theory without anisotropy.", "The response leaves out the U with which the crystal was relaxed.", "The Curie–Weiss temperature is much rougher than an ordering temperature, and can have the wrong sign where couplings compete.", "A coupling's neighbours are the number of such pairs that an atom of its first site has, on average.", "With the same couplings, quantum spins S would have mean-field and Curie–Weiss temperatures (S + 1)/S times as large as these classical ones.", "The remaining notes are on the crystal's structure and ground state.", "In our tests on oxides, the gap in r²SCAN with a U missed measured ones by 0.5 eV on average, and was about as often too wide as too narrow.", "r²SCAN+U can choose the wrong magnetic order, or give one to a crystal that really has none."], "values": {"neel_temperature_K": 116, "mean_field_temperature_K": 186, "curie_weiss_temperature_K": -284, "model_keeps_the_order": true, "magnon_bandwidth_meV": 35, "fastest_magnon_speed_km_per_s": 11, "mean_spins_with_what_they_induce_μB": {"Mn": 2.91}, "chief_couplings": [{"pair": "Mn–Mn", "distance_Å": 3.68, "neighbours": 1, "spins": "opposed", "J_meV": -9.2}, {"pair": "Mn–Mn", "distance_Å": 3.74, "neighbours": 2, "spins": "opposed", "J_meV": -11.2}, {"pair": "Mn–Mn", "distance_Å": 3.76, "neighbours": 1, "spins": "opposed", "J_meV": -11.5}, {"pair": "Mn–Mn", "distance_Å": 3.8, "neighbours": 2, "spins": "opposed", "J_meV": -9.5}, {"pair": "Mn–Mn", "distance_Å": 5.25, "neighbours": 2, "spins": "parallel", "J_meV": -1.7}, {"pair": "Mn–Mn", "distance_Å": 5.3, "neighbours": 5, "spins": "parallel", "J_meV": -1.4}, {"pair": "Mn–Mn", "distance_Å": 5.34, "neighbours": 4, "spins": "parallel", "J_meV": -1.1}]}, "structure": {"cell": {"a": 7.54, "c": 7.446}, "sites": [["Sr", "1a", 0, 0, 0], ["Sr", "2f", 0, 0.5, 0], ["Ca", "1b", 0, 0, 0.5], ["Ca", "1c", 0.5, 0.5, 0], ["Ca", "1d", 0.5, 0.5, 0.5], ["Ca", "2e", 0, 0.5, 0.5], ["Mn", "8r", 0.2517, 0.2517, 0.2527], ["O", "4j", 0.2282, 0.2282, 0], ["O", "4k", 0.2808, 0.2808, 0.5], ["O", "8s", 0.2526, 0, 0.2844], ["O", "8t", 0.2536, 0.5, 0.2243]], "relaxed_in": "r²SCAN+U (U = 1.7 eV on Mn)", "starting_structure": "a calculated one from the Materials Project"}, "ground_state": {"method": "r²SCAN+U", "program": "dft", "energy_above_hull_meV_per_atom": 44, "magnetic_order": "antiferromagnetic"}, "notes_on_the_results": {"notes": ["In this calculation it is an insulator.", "All of one atom's couplings add up to: Mn +48.1 meV. In such a sum each counts as positive where it favours this order. The model fades them out between 7 and 14 Å, and each sum is of the faded ones, though the chief couplings are given whole. In the model, parallel spins lie 61 meV per spin above this order, with the structure held.", "In the model this order is stable against every small turn, so no spiral, canting or other order lies lower.", "The response is on a k-mesh of 54 points, with a smearing of 0.05 eV.", "For Cr, Mn, Fe and Ni, r²SCAN's couplings are usually too strong (judging by Alaei et al., arXiv:2504.15764). Classical spins order too low, which partly hides that in the temperature."]}, "run_times": {"this_property": ["r²SCAN single point (40 atoms, 36 k-points, spin-polarised, light settings): 19 s on 16 vCPUs (Intel Xeon).", "r²SCAN single point with exchange couplings (40 atoms, 54 k-points, spin-polarised): 15 min on 16 vCPUs (Intel Xeon).", "UppASD, classical Heisenberg Monte Carlo temperature scan with the model's ground state and spin waves (8 spins and 840 couplings per cell, supercells of some thousands of spins): 2.7 min on 2 vCPUs (AMD EPYC).", "Together these used 4.2 vCPU-hours."]}}